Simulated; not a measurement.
{"formula": "TaW", "space_group": "Fd-3m", "property": "dilute substitutional solute", "of": {"solute": "P"}, "method": {"name": "r²SCAN supercell, relaxed in a fixed cell and corrected for its strain", "program": "dft", "known_error": "In pure non-magnetic metals, plain r²SCAN missed 22 measured heats of solution by 0.13 eV on average and up to 0.5, 32 changes of volume by 0.6 Å³ and up to 3.8, with transition metals' the worst, and 18 bindings with a vacancy by 0.07 eV and up to 0.2, and all three heats at saturation were 0.3 to 0.7 eV too high; no compound was checked."}, "notes": ["One atom of P took the place of one of Ta or W in a supercell of 64 atoms that repeats every 11.2 Å, and the atoms were relaxed in the fixed cell. Each of two unlike sites was calculated.", "No site between the atoms was calculated. Each relaxation kept its starting symmetry, so a lower form with less would have been missed. Zero-point motion and the entropy of vibrations are left out.", "The values leave out spin–orbit coupling."], "values": {"replaces": "Ta", "heat_of_solution_from_its_element_eV": 0.37, "chemical_potential_of_the_replaced_atom_for_that_heat_from_its_element_eV": -0.03, "heat_of_solution_at_saturation_eV": 2.96, "change_of_volume_Å3_per_solute_atom": -4.6, "strongest_binding_with_a_neighbouring_vacancy_that_is_not_rare_at_that_chemical_potential_eV": 0.66, "that_vacancy_is_of": "Ta"}, "structure": {"origin_choice": 2, "cell": {"a": 6.449}, "sites": [["Ta", "8a", 0.125, 0.125, 0.125], ["W", "8b", 0.375, 0.375, 0.375]], "relaxed_in": "r²SCAN", "starting_structure": "an ordered model of a disordered alloy, made by putting other elements into a structure from the Materials Project or the Crystallography Open Database and relaxing it with the learned potential PET-OMat"}, "ground_state": {"method": "r²SCAN", "program": "dft", "energy_above_hull_meV_per_atom": 39, "magnetic_order": "none"}, "notes_on_the_results": {"notes": ["Its heat of solution on Ta is 0.37 eV, counted from black P (space group Cmce; measured enthalpies usually start from red P or else from white P, which lies higher). That is for the growth of the host that favours the solute most, with a chemical potential, counted from the element at 0 K, of −0.03 eV for Ta, in equilibrium with solid Ta₄W₅ (structure by analogy). It would be 0.47 eV on W, in the growth that favours each. At saturation the heat on Ta is 2.96 eV, with chemical potentials, counted from the elements at 0 K, of −2.59 eV for P and −0.03 eV for Ta, in equilibrium with solid Ta₄W₅ (structure by analogy) and solid Ta₃P from the Materials Project. That heat depends on how stable solid Ta₄W₅ really is, for which only a predicted structure was used. The higher that is, the less dissolves. The host lies 37 meV per atom above its competing phases, which set the chemical potentials. Its own atoms' are on average that much higher, and one element's may be several times that, which would shift the heats.", "Relaxing moves the nearest atoms: 4 Ta by 0.04 Å inwards on average; 10 W by 0.01 Å inwards on average. By the cell's stress and the host's bulk modulus, each atom of P would shrink the crystal by 4.6 Å³, or 27% of a mean atom's volume. For the fixed cell's strain, 0.01 eV has been taken off its energy there. No moment was put on the solute.", "Its binding energy with a vacancy of Ta at 2.79 Å is 0.66 eV, so they attract. There the P, which is on Ta, moves 0.95 Å towards the empty site, which is 34% of the way. With other neighbours it is 0.81 eV for W at 2.79 Å and 0.78 eV for W at 3.22 Å. Each is counted from the solute and the vacancy in cells of their own, with every cell corrected for its strain. A lone vacancy takes 3.33 eV on Ta and 4.40 eV on W, in the growth for which the heat of solution is given. A kind that takes over 0.3 eV more than the cheapest is rare, and its binding doesn't count.", "The remaining notes are on the crystal's structure and ground state.", "The crystal lies 39 meV per atom above another structure of this formula, one from OQMD in space group Imma."]}, "run_times": {"this_property": ["Choice of a supercell: 3 s on 16 vCPUs (AMD EPYC).", "r²SCAN single point, 3 runs (4 atoms, 3,456 k-points): 7 to 9 s each on 4 vCPUs (AMD EPYC), summing to 25 s.", "r²SCAN single point, 14 runs: from 50 s (63 atoms, 3×3×3 k-mesh, spin-polarised) to 4.2 min (63 atoms, 6×6×6 k-mesh) on 16 vCPUs (AMD EPYC), summing to 25 min.", "r²SCAN relaxation in a fixed cell, 14 runs (3×3×3 k-mesh): from 34 s (64 atoms, 4 steps) to 1.8 min (63 atoms, 6 steps) on 16 vCPUs (AMD EPYC), summing to 14 min.", "Together these used 10 vCPU-hours.", "Its runs, timed or not, include those on the perfect crystal, but not any shared ones behind its elements' energies and its competing phases."]}}